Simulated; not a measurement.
{"formula": "Cd2FeI6", "space_group": "C2/m", "property": "altermagnetism and spin splitting", "method": {"name": "r²SCAN+U+rVV10 (U = 2.5 eV on Fe)", "program": "dft", "known_error": "Its classing of a given order agreed with a second analysis for all 137 antiferromagnets in our tests, so it is as sure as the calculated order and structure."}, "notes": ["In the calculated order, spins are opposed in all of the Fe–Fe pairs at 6.87 Å and in none at 7.25 Å. The real crystal's pattern can be another.", "The values leave out spin–orbit coupling.", "The remaining notes are on the crystal's structure and ground state.", "In our tests on five chlorides and bromides, the gap in r²SCAN with a U was up to 1.5 eV too narrow.", "With spin–orbit coupling a gap in r²SCAN+U+rVV10 is usually too narrow, so it needn't be nearer the real one than the gap without.", "r²SCAN+U+rVV10 can choose the wrong magnetic order, or give one to a crystal that really has none.", "With a U, an order of the d orbitals can distort a crystal far more than it really does."], "caution": "The crystal's structure or ground state is in some doubt; see the notes after the results.", "structure": {"cell": {"a": 7.279, "b": 12.533, "c": 6.866, "beta": 90.03}, "sites": [["Cd", "4g", 0, 0.3337, 0], ["Fe", "2a", 0, 0, 0], ["I", "4i", 0.3221, 0, 0.7546], ["I", "8j", 0.1609, 0.1604, 0.2454]], "relaxed_in": "r²SCAN+U+rVV10 (U = 2.5 eV on Fe)", "starting_structure": "a calculated one, made by putting other elements into a structure from the Materials Project or the Crystallography Open Database and relaxing it with the learned potential PET-OMat"}, "values": {"is_altermagnet": false, "largest_spin_moment_within_a_sphere_μB": 3.67}, "ground_state": {"method": "r²SCAN+U+rVV10", "program": "dft", "energy_above_hull_meV_per_atom": 4, "magnetic_order": "antiferromagnetic"}, "notes_on_the_results": {"notes": ["It isn't an altermagnet, since a translation takes one spin's atoms to the other's, which makes the two spins' bands the same at every k-point. None of the orders that were searched is one.", "The remaining notes are on the crystal's structure and ground state.", "The crystal's structure is within 0.1 Å of space group P-31m.", "The crystal's relaxation began in space group P-31m with 9 atoms in the primitive cell, and didn't keep that symmetry.", "The ground state's band edges weren't searched for again with spin–orbit coupling, so its gap with that may be too wide."]}}